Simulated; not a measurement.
{"formula": "VCuGa", "space_group": "I4mm", "property": "magnetic moments under pressure", "method": {"name": "r²SCAN, from cells of slightly less and more volume with the shape and atoms relaxed, at 0 K", "program": "dft", "known_error": "In our tests of r²SCAN on three strongly magnetic metals, the net moment's fall with pressure was within 12% of the measured one in two of them, but three times too small in YFe₂, and in 29 crystals whose d ln m/d ln V was 1 or more, another meta-GGA found no magnetic order in half, and typically differed by a factor of two in the rest."}, "notes": ["r²SCAN can give V, Cr or Mn moments that are too large, or that the real metal lacks, and may then make it far too soft. In one test, on ten metals in which a third or more of the atoms were of those elements and had at least 1 μB, three bulk moduli were 24 to 43% below the measured ones, and the rest within 18%.", "The remaining notes are on the crystal's structure and ground state.", "r²SCAN can give a metal moments that are too large, or that the real one lacks, and can choose the wrong order."], "caution": "The crystal's structure or ground state is in some doubt; see the notes after the results.", "values": {"log_moment_slope_with_log_volume": 2.2, "hydrostatic_bulk_modulus_GPa": 133}, "structure": {"cell": {"a": 2.642, "c": 11.429}, "sites": [["V", "2a", 0, 0, 0], ["Cu", "2a", 0, 0, 0.3321], ["Ga", "2a", 0, 0, 0.6727]], "relaxed_in": "r²SCAN", "starting_structure": "a calculated one from the Alexandria database"}, "ground_state": {"method": "r²SCAN", "program": "dft", "energy_above_hull_meV_per_atom": 72, "magnetic_order": "antiferromagnetic"}, "notes_on_the_results": {"notes": ["With 2% less and more volume (steps of 0.02 in ln V), and the shape and atoms relaxed, in the same magnetic order, the pressure changes by +2.80 and −2.54 GPa, which is a bulk modulus of 133 GPa. Each 1% of volume changes a by 0.34% and c by 0.32%.", "The integral of the spin density's size, which is 0.59 μB per atom, changes by −4.47% when squeezed and by +4.33% when stretched, so d ln m/d ln V is 2.20.", "The remaining notes are on the crystal's structure and ground state.", "In its magnetic order, a distortion strains the crystal by up to 0.3%, which is averaged out in the structure that is given."]}, "run_times": {"this_property": ["r²SCAN relaxation in a fixed cell, 6 runs (6 atoms, 1,080 k-points, spin-polarised): from 7 s to 26 s (both of those: 2 steps) on 16 vCPUs, summing to 1.8 min."]}}